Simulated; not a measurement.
{"formula": "Zr2IrGa8", "space_group": "P4/mmm", "property": "relaxed structure and formation energy", "method": {"name": "r²SCAN", "program": "dft", "known_error": "On alloys and other crystals with few anions or none in our tests, it missed measured formation enthalpies by 0.05 eV per atom and volumes by 1.5% on average. Its competing phases and elements may have used any of our builds. Put on one zero, their energies agreed within 0.13 meV per atom in nine of ten, but about one magnetic run in fifty ended in another state."}, "notes": ["A learned potential took the relaxation's first steps, and DFT finished it. No distortion of lower symmetry was looked for, except any that an order of spins or orbitals brings, so the crystal may be unstable against one.", "The values with spin–orbit coupling rest on a further run, with no atom moved. All the others leave it out.", "The hull is built from a list of measured and predicted phases of these elements, in the same method. Most of those were relaxed by a learned potential and then loosely by DFT, which in a few left the potential's cell as it was.", "In our tests the cohesive energies of 22 transition metals missed by 0.4 eV per atom on average, and a compound carries its elements' errors in proportion.", "The states at the Fermi level are averaged over about 0.1 eV.", "A label such as Ga1 counts that element's sites, in the structure's order.", "The formation energy is relative to ω-Zr (lower in r²SCAN than its usual form), fcc Ir and α-Ga.", "Our list of phases has no other structure of this formula, so none was compared."], "structure": {"cell": {"a": 4.189, "c": 10.702}, "sites": [["Zr", "2g", 0, 0, 0.3139], ["Ir", "1a", 0, 0, 0], ["Ga", "2e", 0, 0.5, 0.5], ["Ga", "2h", 0.5, 0.5, 0.3113], ["Ga", "4i", 0, 0.5, 0.1286]], "relaxed_in": "r²SCAN", "before_relaxation": {"source": "a calculated one, made by putting other elements into a structure from the Materials Project or the Crystallography Open Database and relaxing it with the learned potential PET-OMat", "space_group": "P4/mmm", "cell": {"a": 4.257, "c": 10.677}, "sites": [["Zr", "2g", 0, 0, 0.3125], ["Ir", "1a", 0, 0, 0], ["Ga", "2e", 0, 0.5, 0.5], ["Ga", "2h", 0.5, 0.5, 0.3118], ["Ga", "4i", 0, 0.5, 0.1294]]}}, "values": {"formation_energy_eV_per_atom": -0.503, "energy_above_hull_meV_per_atom": 17, "cohesive_energy_eV_per_atom": 4.25, "band_gap_eV": 0.0, "states_at_fermi_level_per_eV_per_atom": 0.35, "unenhanced_sommerfeld_coefficient_mJ_per_K2_per_mol_of_atoms": 0.81, "density_g_per_cm3": 8.24, "volume_Å3_per_atom": 17.08, "magnetic_order": "none", "formation_energy_with_spin_orbit_eV_per_atom": -0.5, "band_gap_with_spin_orbit_eV": 0.0, "states_at_fermi_level_with_spin_orbit_per_eV_per_atom": 0.35, "dimensions_of_bonding": 3, "is_polar": false, "nearest_neighbours_Å": {"Ir–Ga": 2.51, "Ga–Ga": 2.75, "Zr–Ga": 2.88}, "neighbours": {"Zr": "12 Ga (4 at 2.88, 4 at 2.89 and 4 at 2.96 Å) and 1 Ir at 3.36 Å", "Ir": "8 Ga at 2.51 Å and 2 Zr at 3.36 Å", "Ga1": "4 Zr at 2.89 Å and 8 Ga (4 at 2.91 and 4 at 2.96 Å) [cuboctahedron]", "Ga2": "8 Ga (4 at 2.87 and 4 at 2.91 Å) and 4 Zr at 2.96 Å [cuboctahedron]", "Ga3": "2 Ir at 2.51 Å, 7 Ga (1 at 2.75, 2 at 2.87 and 4 at 2.96 Å) and 2 Zr at 2.88 Å"}, "shortest_distances_of_other_pairs_Å": {"Zr–Zr": 3.98}, "lowest_mixture_of_other_formulas": [{"formula": "ZrGa3", "space_group": "I4/mmm", "share_of_atoms": 0.679, "formation_energy_eV_per_atom": -0.521, "structure_is_from": "the Materials Project"}, {"formula": "Ir4Ga9", "space_group": "I4_1/acd", "share_of_atoms": 0.236, "formation_energy_eV_per_atom": -0.486, "structure_is_by_analogy": true}, {"formula": "Zr2Ir3Ga9", "space_group": "Cmcm", "share_of_atoms": 0.085, "formation_energy_eV_per_atom": -0.618, "structure_is_by_analogy": true}], "energy_above_that_mixture_meV_per_atom": 17}, "notes_on_the_results": {"notes": ["The relaxed crystal is itself among the listed phases, one from Alexandria.", "No lower state came from starting with parallel or opposed spins."]}, "run_times": {"relaxation_and_ground_state": ["The learned potential PET-MAD, first guess at the structure, which DFT may not use (11 atoms): 16 s on 4 vCPUs (AMD EPYC).", "r²SCAN single point, 8 runs (11 atoms): from 8 s (216 k-points, light settings) to 18 s (196 k-points, spin-polarised, light settings) on 4 vCPUs (AMD EPYC), summing to 1.7 min.", "r²SCAN single point, 4 runs (22 atoms, spin-polarised, light settings): from 12 s (100 k-points) to 19 s (108 k-points) on 16 vCPUs, summing to 59 s.", "r²SCAN relaxation, 2 runs (11 atoms): 9 s (196 k-points, 5 steps) and 9 s (486 k-points, 4 steps) on 16 vCPUs (AMD EPYC).", "r²SCAN single point with band energies (11 atoms, 256 k-points, bands at 126 k-points): 10 s on 16 vCPUs (AMD EPYC).", "r²SCAN single point with density of states (11 atoms, 147 k-points, 1,176-point k-mesh for the density of states): 5 s on 16 vCPUs (AMD EPYC).", "r²SCAN+SOC single point with density of states (11 atoms, 147 k-points, 1,176-point k-mesh for the density of states): 37 s on 16 vCPUs (AMD EPYC).", "Together these used 42 vCPU-minutes."]}}